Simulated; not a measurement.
{"formula": "YSc2In9", "space_group": "P4/mmm", "property": "relaxed structure and formation energy", "method": {"name": "r²SCAN", "program": "dft", "known_error": "On alloys and other crystals with few anions or none in our tests, it missed measured formation enthalpies by 0.05 eV per atom and volumes by 1.5% on average. Its competing phases and elements may have used any of our builds. Put on one zero, their energies agreed within 0.13 meV per atom in nine of ten, but about one magnetic run in fifty ended in another state."}, "notes": ["A learned potential took the relaxation's first steps, and DFT finished it. No distortion of lower symmetry was looked for, except any that an order of spins or orbitals brings, so the crystal may be unstable against one.", "The hull is built from a list of measured and predicted phases of these elements, in the same method. Most of those were relaxed by a learned potential and then loosely by DFT, which in a few left the potential's cell as it was.", "In our tests the cohesive energies of 22 transition metals missed by 0.4 eV per atom on average, and a compound carries its elements' errors in proportion.", "The states at the Fermi level are averaged over about 0.1 eV.", "A label such as In1 counts that element's sites, in the structure's order.", "The formation energy is relative to hcp Y (ferromagnetic in r²SCAN, unlike the real metal; the moments lower that metal by about 40 meV per Y atom), hcp Sc (ferromagnetic in r²SCAN, unlike the real metal; the moments lower that metal by about 40 meV per Sc atom) and tetragonal In.", "Our list of phases has no other structure of this formula, so none was compared."], "structure": {"cell": {"a": 4.534, "c": 13.617}, "sites": [["Y", "1a", 0, 0, 0], ["Sc", "2g", 0, 0, 0.3368], ["In", "1c", 0.5, 0.5, 0], ["In", "2e", 0, 0.5, 0.5], ["In", "2h", 0.5, 0.5, 0.3356], ["In", "4i", 0, 0.5, 0.1734]], "relaxed_in": "r²SCAN", "before_relaxation": {"source": "a calculated one from the Alexandria database", "space_group": "P4/mmm", "cell": {"a": 4.568, "c": 13.685}, "sites": [["Y", "1a", 0, 0, 0], ["Sc", "2g", 0, 0, 0.3361], ["In", "1c", 0.5, 0.5, 0], ["In", "2e", 0, 0.5, 0.5], ["In", "2h", 0.5, 0.5, 0.3353], ["In", "4i", 0, 0.5, 0.1726]]}}, "values": {"formation_energy_eV_per_atom": -0.438, "energy_above_hull_meV_per_atom": 2, "cohesive_energy_eV_per_atom": 3.25, "band_gap_eV": 0.0, "states_at_fermi_level_per_eV_per_atom": 0.48, "unenhanced_sommerfeld_coefficient_mJ_per_K2_per_mol_of_atoms": 1.14, "density_g_per_cm3": 7.19, "volume_Å3_per_atom": 23.33, "magnetic_order": "none", "dimensions_of_bonding": 3, "is_polar": false, "nearest_neighbours_Å": {"In–In": 3.17, "Sc–In": 3.17, "Y–In": 3.21}, "neighbours": {"Y": "12 In (4 at 3.21 and 8 at 3.27 Å) [cuboctahedron]", "Sc": "12 In (4 at 3.17, 4 at 3.18 and 4 at 3.21 Å) [cuboctahedron]", "In1": "4 Y at 3.21 Å and 8 In at 3.27 Å [cuboctahedron]", "In2": "4 Sc at 3.17 Å and 8 In (4 at 3.19 and 4 at 3.21 Å) [cuboctahedron]", "In3": "8 In (4 at 3.17 and 4 at 3.19 Å) and 4 Sc at 3.21 Å [cuboctahedron]", "In4": "8 In (2 at 3.17, 4 at 3.21 and 2 at 3.27 Å), 2 Sc at 3.18 Å and 2 Y at 3.27 Å [cuboctahedron]"}, "lowest_mixture_of_other_formulas": [{"formula": "ScIn3", "space_group": "Pm-3m", "share_of_atoms": 0.556, "formation_energy_eV_per_atom": -0.396, "structure_is_from": "the Materials Project"}, {"formula": "Y3ScIn12", "space_group": "P4/mmm", "share_of_atoms": 0.444, "formation_energy_eV_per_atom": -0.495, "structure_is_from": "Alexandria"}], "energy_above_that_mixture_meV_per_atom": 2}, "notes_on_the_results": {"notes": ["The relaxed crystal is itself among the listed phases, one from Alexandria.", "No lower state came from starting with parallel or opposed spins."]}, "run_times": {"relaxation_and_ground_state": ["The learned potential PET-MAD, first guess at the structure, which DFT may not use (12 atoms): 10 s on 4 vCPUs (Intel Xeon).", "r²SCAN single point, 6 runs (12 atoms): from 12 s (128 k-points, light settings) to 25 s (128 k-points, spin-polarised, light settings) on 4 vCPUs (AMD EPYC), summing to 1.8 min.", "r²SCAN single point, 4 runs (24 atoms, 64 k-points, spin-polarised, light settings): 13 to 18 s each on 16 vCPUs (AMD EPYC), summing to 62 s.", "r²SCAN relaxation (12 atoms, 128 k-points, 4 steps): 10 s on 16 vCPUs (AMD EPYC).", "r²SCAN single point with band energies (12 atoms, 144 k-points, bands at 102 k-points): 11 s on 16 vCPUs (AMD EPYC).", "Together these used 30 vCPU-minutes."]}}